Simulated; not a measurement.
{"formula": "Rb2PBr5", "space_group": "I4mm", "property": "refractive index and optical absorption", "method": {"name": "r²SCAN+rVV10 by independent particles, moved to HSE06's gap, without excitons, local fields, phonons or spin–orbit coupling", "program": "dft", "known_error": "In our tests on 54 crystals with direct gaps over 1.2 eV, it missed the refractive index measured below the gap by 3% on average, while Abbe numbers were about a quarter too high, and absorption near the edge was often only half the measured."}, "notes": ["The onsets share the error of HSE06's gap. In our tests on 150 semiconductors to which it gave 1 to 4 eV, HSE06 missed the measured gap by 0.3 eV on average, and was up to about 1 eV too narrow in ionic ones.", "Coordinates of k are in the reciprocal axes of the conventional cell.", "The remaining notes are on the crystal's structure and ground state.", "The gap of a halide in r²SCAN+rVV10 is typically 25 to 35% too narrow, by our tests."], "values": {"refractive_index_at_long_wavelengths": 2.0, "electronic_permittivity": 3.98, "refractive_index_at_589_nm": 2.11, "refractive_index_at_589_nm_by_polarisation": {"across c": 2.23, "along c": 1.86}, "birefringence_at_long_wavelengths": 0.27, "birefringence_at_589_nm": 0.365, "abbe_number": 10, "onset_of_direct_absorption_at_1_per_μm_eV": 3.36, "onset_above_band_gap_eV": 0.3, "onset_of_direct_absorption_at_10_per_μm_eV": 3.4, "direct_absorption_at_589_nm_per_μm": 0, "efficiency_of_an_ideal_solar_cell_0.5_μm_thick_by_direct_absorption_percent": 1.8}, "structure": {"cell": {"a": 7.698, "c": 9.228}, "sites": [["Rb", "4b", 0, 0.5, 0], ["P", "2a", 0, 0, 0.2373], ["Br", "2a", 0, 0, 0.9942], ["Br", "8c", 0.2377, 0.2377, 0.25]], "relaxed_in": "r²SCAN+rVV10", "starting_structure": "a calculated one from the Alexandria database"}, "ground_state": {"method": "r²SCAN+rVV10", "program": "dft", "energy_above_hull_meV_per_atom": 27, "magnetic_order": "none"}, "notes_on_the_results": {"notes": ["Every transition is moved up by 0.60 eV, which makes the least direct gap 3.36 eV, as in HSE06. The band gap in HSE06 is 3.06 eV, and without phonons nothing is absorbed between the two.", "The transition across r²SCAN+rVV10's least direct gap, at the zone-boundary point k = (0.5, 0, 0.5), is allowed: its Kane energy 2|p|²/m is 1.68 eV, as a mean over polarisations (2.5 across c and 0.05 along c).", "The polarisations' onsets lie close together: their spread, from where one reaches 1 per μm to where all do, is 0.04 eV.", "Up to 10 eV, the mean ε₂, smoothed by 0.1 eV, has peaks of 4.2 at 3.6 eV, 6.7 at 4.4 eV, 3.7 at 5.2 eV and 4.3 at 9.1 eV.", "Sunlight (AM1.5G) offers 1.6 mA/cm² above the band gap of 3.06 eV, of which a film 500 nm thick on a mirror, with no reflection at its front, absorbs 0.7 by direct transitions. With only the radiative loss of a perfect absorber with that gap, a film's efficiency would be 1.8%."]}, "run_times": {"this_property": ["HSE06 single point with band energies (8 atoms, 45 k-points, bands at 3 k-points): 20 s on 16 vCPUs (Intel Xeon).", "r²SCAN+rVV10 single point with independent-particle optics (8 atoms, 75 k-points, 77 bands, k·p interpolation between the k-points): 88 s on 4 vCPUs (Intel Xeon).", "r²SCAN+rVV10 single point with independent-particle optics (8 atoms, 75 k-points, 1 k-point for the optics, 20 empty bands): 26 s on 4 vCPUs (Intel Xeon).", "Together these used 13 vCPU-minutes."]}}